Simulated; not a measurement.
{"formula": "LiTiCl4", "space_group": "P2/m", "property": "a calculation that gave no result", "of": {"calculation": "magnetocrystalline anisotropy", "settings": {"functional": "r2SCAN", "self-consistent": false}}, "method": {"name": "magnetocrystalline anisotropy, for the crystal as relaxed in r²SCAN+U+rVV10 (U = 1.4 eV on Ti)", "program": "dft"}, "notes": ["The remaining notes are on the crystal's structure and ground state.", "In our tests on five chlorides and bromides, the gap in r²SCAN with a U was up to 1.5 eV too narrow.", "r²SCAN+U+rVV10 can choose the wrong magnetic order, or give one to a crystal that really has none.", "A U can give moments to a compound with one d electron that really has none, as it does the metal SrVO₃, and VO₂, whose ions really pair."], "structure": {"cell": {"a": 6.187, "b": 3.607, "c": 5.79, "beta": 90.07}, "sites": [["Li", "1a", 0, 0, 0], ["Ti", "1e", 0.5, 0.5, 0], ["Cl", "2m", 0.3403, 0, 0.2402], ["Cl", "2n", 0.1846, 0.5, 0.7686]], "relaxed_in": "r²SCAN+U+rVV10 (U = 1.4 eV on Ti)", "starting_structure": "a calculated one from the Alexandria database"}, "ground_state": {"method": "r²SCAN+U+rVV10", "program": "dft", "energy_above_hull_meV_per_atom": 0, "magnetic_order": "antiferromagnetic"}, "notes_on_the_results": {"notes": ["The anisotropy is not settled, since second variation couldn't be solved, and self-consistent runs alone aren't made for an order of so low a symmetry. The finest k-mesh has 60 points, with a smearing of 0.05 eV."]}, "run_times": {"this_calculation": ["r²SCAN single point with force-theorem magnetic anisotropy, stopped by an error (12 atoms, 32 k-points, spin-polarised): 19 s on 16 vCPUs (Intel Xeon).", "r²SCAN single point, 2 runs (12 atoms, spin-polarised): 19 s (32 k-points) and 24 s (60 k-points) on 4 vCPUs (Intel Xeon).", "pymatgen, Ewald sums of magnetic dipoles: 1 s on 4 vCPUs (AMD EPYC).", "Together these used 8.0 vCPU-minutes."]}}